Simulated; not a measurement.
{"formula": "BaLaBiCuO5", "space_group": "P4mm", "property": "band gap and magnetic moments under pressure", "method": {"name": "r²SCAN, from cells of slightly less and more volume with the shape and atoms relaxed, at 0 K", "program": "dft", "known_error": "In our tests of r²SCAN on nine mostly stiff crystals without moments, the gap's dE/d ln V was on average 1.0 eV from the measured one and its dE/dP 7 meV per GPa, though a soft crystal's error per GPa can be many times that, and those tests say nothing of a magnet's slopes."}, "notes": ["The slopes leave out spin–orbit coupling, which can change them.", "The remaining notes are on the crystal's structure and ground state.", "r²SCAN binds monovalent Cu in oxides too weakly against divalent Cu and the metal, by about 0.1 eV for each Cu atom in our test against measurement. So it makes Cu₂O unstable against CuO and Cu, though the real one is stable.", "r²SCAN can choose the wrong magnetic order, or give one to a crystal that really has none."], "caution": "Some of these results are doubtful; see the notes after them.", "structure": {"cell": {"a": 3.995, "c": 9.119}, "sites": [["Ba", "1a", 0, 0, 0], ["La", "1a", 0, 0, 0.3964], ["Bi", "1b", 0.5, 0.5, 0.673], ["Cu", "1b", 0.5, 0.5, 0.1965], ["O", "1b", 0.5, 0.5, 0.9338], ["O", "2c", 0.5, 0, 0.2187], ["O", "2c", 0.5, 0, 0.5579]], "relaxed_in": "r²SCAN", "starting_structure": "a calculated one from the Alexandria database"}, "values": {"gap_slope_with_pressure_meV_per_GPa": 1.0, "gap_slope_with_log_volume_eV": -0.1, "least_direct_gap_slope_with_log_volume_eV": -0.11, "log_moment_slope_with_log_volume": -0.03, "hydrostatic_bulk_modulus_GPa": 97.0}, "ground_state": {"method": "r²SCAN", "program": "dft", "energy_above_hull_meV_per_atom": 82, "band_gap_eV": 0.06, "band_gap_with_spin_orbit_eV": 0.05, "magnetic_order": "antiferromagnetic"}, "notes_on_the_results": {"notes": ["With 1% less and more volume (steps of 0.01 in ln V), and the shape and atoms relaxed, in the same magnetic order, the pressure changes by +1.00 and −0.94 GPa, which is a bulk modulus of 97.0 GPa. Each 1% of volume changes a by 0.23% and c by 0.55%.", "The r²SCAN gap changes by 0 meV when squeezed and by −2 meV when stretched, so dE/d ln V is −0.10 eV and dE/dP is 1.0 meV per GPa. The two sides differ, so that slope is rough.", "The least direct gap changes by +1 meV when squeezed and by −1 meV when stretched, so its dE/d ln V is −0.11 eV and its dE/dP is 1.1 meV per GPa.", "The integral of the spin density's size, which is 0.08 μB per atom, changes by 0.00% when squeezed and by −0.06% when stretched, so d ln m/d ln V is −0.03.", "Its elastic constants didn't settle whether the structure is mechanically stable, and these results are for it with its symmetry kept.", "A slope of under 1 eV in the volume is within the method's error, so even its sign is unsure.", "The remaining notes are on the crystal's structure and ground state.", "Without a U, the gap in r²SCAN of a compound with moments on an open d shell can be several times too narrow."]}, "run_times": {"this_property": ["r²SCAN relaxation in a fixed cell, 5 runs (18 atoms, 294 k-points, spin-polarised): from 40 s (5 steps) to 1.8 min (6 steps) on 16 vCPUs, summing to 5.4 min.", "r²SCAN single point with band energies, 3 runs (18 atoms, 294 k-points, spin-polarised): from 52 s (bands at 89 k-points) to 80 s (bands at 98 k-points) on 16 vCPUs (Intel Xeon), summing to 3.5 min.", "Together these used 2.4 vCPU-hours."]}}